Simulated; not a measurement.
{"formula": "Mg6RhIr2", "space_group": "P-3m1", "property": "Mössbauer parameters", "of": {"nucleus": "193Ir"}, "method": {"name": "r²SCAN", "program": "dft", "known_error": "These runs use's own PAW data, which differ from the ground state's."}, "notes": ["Spin–orbit coupling is left out, which can move the gradients at and beside Ir. In our tests it moved some heavy elements' by next to nothing, and Bi's in Bi₂Se₃ by over half."], "structure": {"cell": {"a": 4.487, "c": 8.43}, "sites": [["Mg", "2c", 0, 0, 0.2972], ["Mg", "2d", "1/3", "2/3", 0.0904], ["Mg", "2d", "1/3", "2/3", 0.432], ["Rh", "1a", 0, 0, 0], ["Ir", "2d", "1/3", "2/3", 0.7562]], "relaxed_in": "r²SCAN", "starting_structure": "a calculated one from the Alexandria database"}, "values": {"sites": {"Ir": {"isomer_shift_mm_per_s": 0.22, "quadrupole_splitting_mm_per_s": -0.99, "Vzz_1e21_V_per_m2": -6.45, "asymmetry": 0, "Vzz_axis": "along c (towards a neighbouring Mg)"}}}, "ground_state": {"method": "r²SCAN", "program": "dft", "energy_above_hull_meV_per_atom": 22, "magnetic_order": "none"}, "notes_on_the_results": {"notes": ["The parameters are for atoms at rest. Velocities are for the γ ray of 73 keV. The splitting has the sign of eQVzz, for the ground level's tabulated quadrupole moment Q of +751 mb (Stone, IAEA, INDC(NDS)-0833, 2021).", "By Löwdin's projections in the DFT code, Ir's d orbitals hold 8.76 electrons, and dxy + dx²−y² − (dxz + dyz)/2 − dz² is +0.05, with z along the axis of Vzz. These counts move charge from anions to cations, so they compare only between sites with like neighbours, and to about 0.03 electron. A positive imbalance makes Vzz more positive, but uneven p orbitals, which aren't counted, often outweigh it.", "The isomer shift is against Ir metal, from the density at the nucleus by a straight line that is fitted to the measured shifts of 7 sites. So few sites make the known error itself unsure, and five of them are complex ions, which we calculated in salts of our own choice."]}, "run_times": {"this_property": ["r²SCAN single point with electric field gradients (9 atoms, 3,087 k-points): 1.9 min on 4 vCPUs (Intel Xeon).", "r²SCAN single point with electric field gradients on a coarser k-mesh as a check (9 atoms, 1,536 k-points): 51 s on 4 vCPUs (Intel Xeon).", "r²SCAN single point (9 atoms, 726 k-points): 23 s on 4 vCPUs (AMD EPYC).", "Together these used 13 vCPU-minutes."]}}